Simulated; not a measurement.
{"formula": "CuPt2S4", "space_group": "P2/m", "property": "point defect", "of": {"defect": "Se on S's site", "site": ["S", "2n", 0.2366, 0.5, 0.783]}, "method": {"name": "HSE06 supercell at one k-point, with the atoms held where r²SCAN left them after a search in PBEsol, and corrected for its size", "program": "VASP 6.6.1, with our DFT code for the band gap and the permittivities, and pydefect 0.10.1 for the correction", "known_error": "This sort of defect wasn't checked systematically, but donors' levels deeper than 0.1 eV were 0.3 eV from measured ones on average, and anion vacancies' 0.5 eV."}, "notes": ["An electron that might trap itself beside it wasn't sought. Only the nearest neighbours are listed, so longer bonds may be left out.", "The remaining notes are on the crystal's structure and ground state.", "r²SCAN puts Cu's and Ag's filled d levels too high, so such a compound's gap is typically 0.6 to 1.1 eV too narrow, and can close."], "values": {"host_band_gap_eV": 0.9, "stable_charges": [0], "transition_levels": []}, "structure": {"cell": {"a": 6.23, "b": 6.931, "c": 6.417, "beta": 115.22}, "sites": [["Cu", "2m", 0.1612, 0, 0.3577], ["Pt", "1b", 0, 0.5, 0], ["Pt", "1h", 0.5, 0.5, 0.5], ["Pt", "2j", 0.5, 0.2484, 0], ["S", "2m", 0.2468, 0, 0.755], ["S", "2n", 0.2366, 0.5, 0.783], ["S", "4o", 0.2834, 0.2676, 0.2308]], "relaxed_in": "r²SCAN", "starting_structure": "a calculated one from the Materials Project"}, "ground_state": {"method": "r²SCAN", "program": "our DFT code", "energy_above_hull_meV_per_atom": 0, "magnetic_order": "none"}, "notes_on_the_results": {"notes": ["Charges from +2 to −2 were calculated, in a supercell of 56 atoms whose images lie 9.7 Å apart. There, at one mean-value k-point, away from Γ, VASP relaxed 17 defect structures with PBEsol, and then, with r²SCAN, the best at each charge that the defect held. A relaxation stops, often at its first step in the second functional, once it is predicted to gain under 4 meV more in the first or 8 meV in the second, and that gain is counted. One that runs out of steps may have up to 50 meV left. The size correction (after Kumagai and Oba) uses a static permittivity of 14 to 25 by axis. Of three sites it is on the one that is lowest at a charge of 0, by 0.06 and 0.21 eV in PBEsol. Its other charges were started only there, and on another site its levels may differ.", "VASP then ran HSE06 on one of the defect's structures and on the perfect cell, with the atoms held. Those are the states that were stable in r²SCAN or might become so, and the hybrid hasn't tested any other charge. The valence-band top is the perfect cell's highest level, moved by r²SCAN's step from its k-point to the true top, and the gap of 0.9 eV is HSE06's by our DFT code. These values leave out spin–orbit coupling, which widens the ground state's gap by 0.07 eV.", "The defect is neutral at every Fermi level, with no level found in the gap. No positive state was found to be stable in the gap. No negative state was found to be stable in the gap.", "Counting from the valence-band top, the study from r²SCAN's energies, in the same gap, has no level in the gap.", "At a charge of 0, it has 4 Pt at 2.49 to 2.84 Å, where S had 4 Pt at 2.39 to 2.92 Å."]}, "run_times": {"this_property": ["Our DFT code, r²SCAN single point (14 atoms, 40 k-points): 9 s on 4 vCPUs (AMD EPYC).", "Our DFT code, HSE06 single point with band energies (14 atoms, 72 k-points, bands at 6 k-points): 4.0 min on 16 vCPUs (AMD EPYC).", "Our DFT code, HSE06 single point (14 atoms, 72 k-points): 3.0 min on 16 vCPUs (AMD EPYC).", "Our DFT code, r²SCAN single point with band energies (14 atoms, 90 k-points, bands at 4 k-points): 18 s on 4 vCPUs (AMD EPYC).", "Our DFT code, r²SCAN DFPT Γ-point phonons, permittivity and Born charges with their ground state (14 atoms, 168 k-points, further k-points of its own for the field's response): 4.8 min on 16 vCPUs (AMD EPYC).", "pydefect, finite-size charge corrections, 12 runs: 2 to 3 s each on 4 vCPUs, summing to 26 s.", "Its runs, timed or not, include those on the perfect crystal, and the semilocal search for the defect's structures."]}}